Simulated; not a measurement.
{"formula": "K2PdSb2", "space_group": "Cmcm", "property": "Mössbauer parameters", "of": {"nucleus": "121Sb"}, "method": {"name": "r²SCAN+rVV10", "program": "dft", "known_error": "In our tests its isomer shifts missed 16 measured ones by 0.5 mm/s on average, and its quadrupole couplings missed 83 measured ones of various elements, three of them Sb's, by 10% in the median."}, "notes": ["The parameters are for atoms at rest. Velocities are for the γ ray of 37.13 keV. The coupling is eQVzz, for the ground level's tabulated quadrupole moment Q of −543 mb (Stone, IAEA, INDC(NDS)-0833, 2021).", "The isomer shift is against InSb, from the density at the nucleus by a straight line that is fitted to the measured shifts of 16 sites. In our tests that line put InSb itself at +0.47 mm/s, and not at zero. How well it ranks similar crystals hasn't been tested.", "Spin–orbit coupling is left out, which can move the gradients at and beside Sb. In our tests it moved some heavy elements' by next to nothing, and Bi's in Bi₂Se₃ by over half.", "The remaining notes are on the crystal's structure and ground state.", "Without spin–orbit coupling, a narrow gap in r²SCAN+rVV10 of a compound of Sb, Te, Hg or Tl can be too wide as well as too narrow."], "structure": {"cell": {"a": 7.003, "b": 14.514, "c": 6.299}, "sites": [["K", "4c", 0, 0.1958, 0.25], ["K", "4c", 0, 0.5951, 0.25], ["Pd", "4a", 0, 0, 0], ["Sb", "8g", 0.2004, 0.8879, 0.25]], "relaxed_in": "r²SCAN+rVV10", "starting_structure": "a calculated one, made by putting other elements into a structure from the Materials Project or the Crystallography Open Database and relaxing it with the learned potential PET-OMat"}, "values": {"sites": {"Sb": {"isomer_shift_mm_per_s": -0.04, "quadrupole_coupling_mm_per_s": -9.96, "Vzz_1e21_V_per_m2": 22.7, "asymmetry": 0.05, "Vzz_axis": "at 73° to its shortest bond (to Pd)"}}}, "ground_state": {"method": "r²SCAN+rVV10", "program": "dft", "energy_above_hull_meV_per_atom": 0, "magnetic_order": "none"}, "notes_on_the_results": {"notes": ["By Löwdin's projections, Sb's valence shell holds 1.71 s and 3.85 p electrons, of which the p orbital along the axis of Vzz holds 1.08 electrons, and the two across it 1.39 each on average. These counts move charge from anions to cations, so they compare only between sites with like neighbours, and to about 0.03 electron. In our tests such counts followed large changes of a gradient, but not always those of about 10%. In a few test crystals an s electron was worth about −19 mm/s of shift, and a p electron +1."]}, "run_times": {"this_property": ["r²SCAN+rVV10 single point with electric field gradients (10 atoms, 128 k-points): 20 s on 4 vCPUs (AMD EPYC).", "r²SCAN+rVV10 single point (10 atoms, 128 k-points): 23 s on 4 vCPUs (AMD EPYC).", "Together these used 2.9 vCPU-minutes."]}}